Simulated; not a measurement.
{"reaction": "[CuF₂(H₂O)₄]⁺ + e⁻ ⇌ [CuF₂(H₂O)₄]", "what": "Reduction of Cu(III) with 2 × fluoride, at a net charge of +1, to Cu(II), with no proton", "ligand": {"name": "fluoride", "as_a_neutral_molecule": "HF", "SMILES_without_its_movable_protons,_and_with_its_donors_numbered": "[F-:1]"}, "about": "An equilibrium in water at 25 °C and infinite dilution, of the sort that decides what wet etches, cleans and polishes dissolve and keep in solution. A complex here has one central atom, and is given in its lowest form found, with whatever number of bound waters that has. Ions and ligands are crossed to fill series, so many of these species would really precipitate, polymerise or react further, or form too slowly to be seen, and none of that is considered.", "series": ["Reduction of M(III) with 2 × fluoride, at a net charge of +1, to M(II), with no proton", "Reduction of Cu(III) with 2 × L, at a net charge of +1, to Cu(II), with no proton", "Reduction of Cu(III) with n × fluoride, at a net charge of +3 − n, to Cu(II), with no proton", "Reduction of Cu(III) with 2 × fluoride, at a net charge of q, to Cu(II), with no proton"], "method": {"solvent": "There are two models of the water, both inside a continuum. The fuller one gives each solute 12 explicit outer waters, beyond any that are bound to its centre. The other has no outer waters. The continuum has no hydrogen bonds, and hydrates small or highly charged ions too weakly, so without outer waters a reaction that neutralises charge is often too favourable by many powers of ten.", "structures": "The learned potential OrbMol-v2, with a cheap continuum and corrections from DFT, searched the number of bound waters, the donors, the protons' places, the shape and the conformation. The lowest forms were then relaxed in B3LYP-D4 by PySCF, in C-PCM water with SMD's radii, with def2-SVP on H to F, def2-TZVP on heavier atoms (less the main groups' f functions), and diffuse functions on N, chalcogens and halogens. They were ranked by their free energy in ωB97M-V, the main method, less 8 kJ/mol for each bound water, which is our estimate of its gain from outer waters. The lowest was given outer waters, as were any close second and any likely form with one or two more bound waters, which may last only among outer ones. The lowest of those was then taken, by that method and the potential's vibrations, or by DFT's own where those were in doubt. It's used in every method. The model with no outer waters uses the form from which that cluster was begun, which needn't be its own lowest. Except under its clusters, a species is described below as it is with no outer waters.", "outer_waters": "The learned potential searched about 250 arrangements of the outer waters on that form, and B3LYP-D4 relaxed the whole of the likeliest cluster in which the solute keeps its protons and ligands. Its vibrations are from one-sided differences of DFT's forces, less the potential's estimate of their anharmonic error. A solute X has the chemical potential of X(H₂O)₁₂, less that of (H₂O)₁₂ at a twelfth of the liquid's concentration. One minimum so stands for the liquid's many arrangements. Bound waters may come off as it relaxes, which leaves more than 12 outer ones, and those further ones are subtracted at water's own chemical potential. The solute's conformation isn't searched again among the waters, so it may keep an inner hydrogen bond that they would really open. A free ligand, or an ion with only water's ligands, usually has the mean of two or three independent searches. Any CCSD(T) value with outer waters is ωB97M-V's, plus what CCSD(T) changes in the reaction without them, in which each proton is for this counted as H₃O⁺ less H₂O. There is none if a species has another form among the waters.", "free_energies": "All methods share the terms for nuclear motion: a rigid rotor with B3LYP-D4's unscaled harmonic vibrations, from differences of its forces, with Grimme's free-rotor entropy for modes under about 100 cm⁻¹. Small imaginary wavenumbers, which waters' nearly free turns often give, count as real. The terms include the spin's multiplicity and the symmetry number, which for a complex and its clusters is that of its donors on the nearest ideal polyhedron, halved if it's chiral and its ligand isn't. A linear complex has the whole molecule's, if that is larger. Other forms, conformers and orbital degeneracy aren't counted. Solutes are at 1 mol/L, and water is the pure liquid.", "further_searches": "In a cluster of [CuF₂(H₂O)₄]⁺, the centre took an electron from an outer water, so that it was no longer this ion. The outer waters were searched again, with a closed-shell element standing in for the centre in the learned potential, and that cluster is used.", "energies": "Final energies are single points by PySCF, in the def2-TZVPD basis with density fitting, in SMD's continuum of water at 25 °C, with SMD18's radii for Br and I and at least 2 Å for each metal. Elements past Kr have def2's scalar-relativistic core potentials, and there is no other relativity, no spin–orbit coupling and no counterpoise correction. The second continuum is C-PCM, with 1.2 times the van der Waals radii (1.32 Å for H, and at least 2.4 Å for metals) and no surface tensions. The values in a vacuum are on the same structures. There most ions with two or more negative charges don't bind their last electrons, which only the basis holds in. Open shells are unrestricted. Several fillings of the centre's open shell were tried where its levels lie close.", "water": "With outer waters, a water molecule's chemical potential is the step from (H₂O)₁₂ to (H₂O)₁₃, by the means of about 16 searches of each. Without them, it's that of one molecule in the continuum, at 55.34 mol/L.", "protons": "With outer waters, the proton's chemical potential is calculated, as the step from (H₂O)₁₂ to H⁺(H₂O)₁₂. Without them it isn't calculated: its hydration free energy is −1112.5 kJ/mol, which Tissandier and colleagues derived from measurements (as given by Kelly, Cramer and Truhlar, J. Phys. Chem. B 111, 408).", "electrons": "The electron is at the standard hydrogen electrode, with H₂ gas at 1 bar calculated in the same method.", "properties": "Charges, spins and Wiberg's bond orders are of ωB97M-V's orbitals in SMD, in intrinsic atomic orbitals that are built on the free atoms' Hartree–Fock orbitals. The frontier levels are that calculation's too, where the lowest empty one is often a diffuse state, and the dipole is about the centre of mass.", "tests": "Of 464 species that were searched again with twice the starts, 13 came out over 14 kJ/mol lower with outer waters, which is 2.5 powers of ten in a constant, and 13 as much higher. The largest fall was 25 kJ/mol. Of 925 searches of outer waters on ions that had several, 1 ended over 25 kJ/mol above their middle one, or the lower of two. Such a stray is left out, but wouldn't be noticed in a complex with a ligand, which nearly always has only one. In 189 reactions with no outer waters, ωB97M-V/def2-QZVPPD was 2.9 kJ/mol from the main method on average (4.2% of their free energies' mean size). In 189 reactions with no outer waters, ωB97M-V by Psi4 was 0.9 kJ/mol from the main method on average (1.3% of their free energies' mean size).", "runs": "The runs below include those on rival forms, whose warnings needn't apply to the forms that are used."}, "doubts": ["Some of these results are doubtful; see the notes after them."], "results": [{"model": "with 12 outer waters", "equation": "[CuF₂(H₂O)₄]⁺ + e⁻ ⇌ [CuF₂(H₂O)₄]", "known_error": "Against 76 potentials that were measured, or follow from measured constants, ωB97M-V's values with 12 outer waters were 0.20 V off on average (34% of their mean size), with a mean error of +0.12. The other methods' average misses were: PBE0-D3(BJ) 0.19, r²SCAN-D4 0.31, CCSD(T) 0.08 (on 12). Between like-charged cases that differ only in the ion or the ligand, the 104 changes were off by 35% of their measured mean size, and 96% of the 83 of 0.2 V or more had the right sign. Within one oxidation state, the 46 changes were off by 14% of their measured mean size, and 100% of the 35 of 0.2 V or more had the right sign. The check of ωB97M-V, whose marks were 0.3 V, 50% and 85%, was passed. For the 4 with this case's charges, the mean error was +0.19. Too few have this ion or this ligand to give an error for those.", "scatter": "Independent searches of one solute's outer waters scatter by about 6 kJ/mol, which here is a standard deviation of about 0.08 in the value.", "standard potential against the hydrogen electrode, in V": {"ωB97M-V": 2.61, "PBE0-D3(BJ)": 2.44, "r²SCAN-D4": 1.61}, "agreement": "The 3 methods agree in sign, and span 1.00, or 38% of ωB97M-V's value. They share the structures and the model of the water, whose errors aren't in that spread."}, {"model": "with no outer waters", "equation": "[CuF₂(H₂O)₄]⁺ + e⁻ ⇌ [CuF₂(H₂O)₄]", "known_error": "Against 76 potentials that were measured, or follow from measured constants, ωB97M-V's values with no outer waters were 0.47 V off on average (83% of their mean size), with a mean error of +0.43. The other methods' average misses were: PBE0-D3(BJ) 0.36, r²SCAN-D4 0.27, LC-ωPBE-D3(BJ) 0.44, CCSD(T) 0.29 (on 12). Between like-charged cases that differ only in the ion or the ligand, the 104 changes were off by 29% of their measured mean size, and 99% of the 83 of 0.2 V or more had the right sign. Within one oxidation state, the 46 changes were off by 18% of their measured mean size, and 100% of the 35 of 0.2 V or more had the right sign. The check of ωB97M-V, whose marks were 0.3 V, 50% and 85%, was missed. For the 4 with this case's charges, the mean error was +0.48. Too few have this ion or this ligand to give an error for those.", "standard potential against the hydrogen electrode, in V": {"ωB97M-V": 3.02, "PBE0-D3(BJ)": 2.66, "r²SCAN-D4": 1.93, "LC-ωPBE-D3(BJ)": 2.84}, "agreement": "The 4 methods agree in sign, and span 1.09, or 36% of ωB97M-V's value. They share the structures and the model of the water, whose errors aren't in that spread.", "in_another_continuum": {"ωB97M-V in C-PCM": 3.29}}], "free_energy's_parts_kJ_per_mol, with H₂ as the reductant": {"ωB97M-V energy in a vacuum": 604.0, "ωB97M-V SMD solvation": 259.6, "the protons' cited hydration": -1112.5, "B3LYP-D4 nuclear motion, with spin and symmetry": -42.9, "total with no outer waters": -291.8, "ωB97M-V change to the model with outer waters": 39.7, "total with 12 outer waters": -252.1}, "species": [{"species": "[CuF₂(H₂O)₄]⁺", "spin": "triplet", "spins_tried": ["singlet", "triplet"], "ωB97M-V_⟨S²⟩": 2.007, "coordination_number": 6, "shape": "octahedral", "opposite_each_other": ["F and H₂O", "F and H₂O", "H₂O and H₂O"], "bonds_to_the_centre": [{"donor": "F", "B3LYP-D4_lengths_Å": [1.87, 1.872], "ωB97M-V_bond_orders": [0.36, 0.36]}, {"donor": "H₂O", "B3LYP-D4_lengths_Å": [2.016, 2.019, 2.035, 2.044], "ωB97M-V_bond_orders": [0.23, 0.22, 0.17, 0.17]}], "ωB97M-V_charges_e": {"Cu": 1.82, "F, on average": -0.7, "H₂O, on average": 0.14}, "ωB97M-V_spin_on_the_centre": 1.14, "most_positive_proton": {"on": "O", "ωB97M-V_charge_e": 0.448, "B3LYP-D4_bond_length_Å": 0.976}, "ωB97M-V_levels_eV": {"highest filled": -12.233, "lowest empty": -3.249}, "ωB97M-V_dipole_D": 12.27, "ωB97M-V_SMD_solvation_energy_kJ_per_mol": -407.7, "B3LYP-D4_zero_point_energy_kJ_per_mol": 275.8, "symmetry_number": 2, "searched": {"relaxations by the learned potential": 264, "constitutions ranked by DFT": 16, "forms that DFT began to relax": 13}, "other_forms": [{"form": "[CuF₂(H₂O)₃]⁺", "spin": "singlet", "shape": "square pyramidal", "donors": {"F": 2, "H₂O": 3}, "free_energy_above_it_with_no_outer_waters_kJ_per_mol": {"ωB97M-V": 45.4, "PBE0-D3(BJ)": 45.4, "r²SCAN-D4": 51.5, "LC-ωPBE-D3(BJ)": 32.6}}], "B3LYP-D4_harmonic_wavenumbers_cm⁻¹": "53 119 135 140 142 164 170 179 185 197 207 212 225 321 324 385 403 487 492 576 597 632 650 695 712 731 774 1563 1572 1580 1586 3688 3698 3707 3710 3764 3772 3779 3783", "B3LYP-D4_atoms_Å": "Cu 0.000 0.000 0.000; F 0.139 1.351 1.285; F -0.940 1.055 -1.228; O 0.917 -1.312 1.271; O -0.002 -1.508 -1.367; O 1.765 0.614 -0.763; O -1.746 -0.585 0.821; H 1.002 -0.887 2.144; H 1.830 -1.512 0.994; H -0.278 -2.363 -0.989; H -0.645 -1.310 -2.072; H 2.300 -0.131 -1.093; H 2.297 1.029 -0.059; H -2.427 0.075 0.594; H -2.056 -1.421 0.425", "its_clusters_with_outer_waters": [{"hydrogen_bonds_given_to_the_outer_waters": 8, "hydrogen_bonds_taken_from_them": 4, "ωB97M-V_charge_on_them_e": 0.51, "B3LYP-D4_bonds_to_the_centre_Å": {"F": [1.902, 1.94], "H₂O": [1.99, 1.995, 1.999, 2.038]}, "ωB97M-V_chemical_potential_less_that_with_no_outer_waters_kJ_per_mol": -61.3}], "the_first_cluster's_B3LYP-D4_atoms_Å": "Cu 0.000 0.000 0.000; F 0.275 1.321 1.394; F -0.752 1.304 -1.163; O 0.879 -1.329 1.208; O -0.234 -1.364 -1.431; O 1.846 0.448 -0.739; O -1.831 -0.347 0.711; H 0.378 -1.563 2.038; H 1.184 -2.180 0.791; H -0.494 -2.260 -1.047; H -0.985 -1.140 -2.070; H 2.242 -0.354 -1.165; H 2.427 0.704 0.030; H -2.521 -0.198 -0.012; H -1.963 -1.287 1.020; O -2.206 -1.140 -3.118; H -1.873 -0.756 -3.970; H -2.297 -2.117 -3.228; O -2.154 -2.829 1.688; H -3.039 -3.082 1.991; H -1.617 -2.644 2.497; O -2.324 -3.872 -2.918; H -1.775 -3.946 -2.107; H -1.866 -4.408 -3.583; O -3.655 0.021 -1.146; H -3.237 -0.389 -1.944; H -4.454 -0.500 -0.975; O 2.409 -1.873 -2.031; H 2.858 -1.942 -2.887; H 1.449 -1.816 -2.221; O -1.133 0.154 -5.243; H -0.566 -0.394 -5.807; H -0.508 0.683 -4.683; O -0.421 -1.845 3.492; H -0.610 -0.897 3.735; H 0.105 -2.222 4.212; O 1.845 -3.568 0.052; H 2.256 -3.135 -0.731; H 2.558 -4.025 0.523; O -0.899 0.782 3.731; H -0.407 1.263 4.413; H -0.473 1.032 2.876; O 0.409 1.622 -3.532; H 0.014 1.489 -2.635; H 1.328 1.330 -3.442; O -0.855 -3.758 -0.528; H 0.063 -3.985 -0.271; H -1.335 -3.565 0.312; O 2.943 1.402 1.506; H 3.307 0.741 2.115; H 1.985 1.455 1.727"}, {"species": "[CuF₂(H₂O)₄]", "spin": "doublet", "spins_tried": ["doublet"], "ωB97M-V_⟨S²⟩": 0.751, "coordination_number": 6, "shape": "octahedral", "opposite_each_other": ["F and F", "H₂O and H₂O", "H₂O and H₂O"], "bonds_to_the_centre": [{"donor": "F", "B3LYP-D4_lengths_Å": [1.877, 1.877], "ωB97M-V_bond_orders": [0.24, 0.23]}, {"donor": "H₂O", "B3LYP-D4_lengths_Å": [2.236, 2.243, 2.259, 2.261], "ωB97M-V_bond_orders": [0.1, 0.1, 0.09, 0.09]}], "ωB97M-V_charges_e": {"Cu": 1.49, "F, on average": -0.84, "H₂O, on average": 0.05}, "ωB97M-V_spin_on_the_centre": 0.81, "most_positive_proton": {"on": "O", "ωB97M-V_charge_e": 0.424, "B3LYP-D4_bond_length_Å": 0.971}, "ωB97M-V_levels_eV": {"highest filled": -10.465, "lowest empty": 0.035}, "ωB97M-V_dipole_D": 4.1, "ωB97M-V_SMD_solvation_energy_kJ_per_mol": -148.1, "B3LYP-D4_zero_point_energy_kJ_per_mol": 257.3, "symmetry_number": 8, "searched": {"relaxations by the learned potential": 264, "constitutions ranked by DFT": 16, "forms that DFT began to relax": 8}, "other_forms": [{"form": "[CuF₂(H₂O)₃]", "spin": "doublet", "shape": "square pyramidal", "donors": {"F": 2, "H₂O": 3}, "free_energy_above_it_with_no_outer_waters_kJ_per_mol": {"ωB97M-V": -4.4, "PBE0-D3(BJ)": -8.4, "r²SCAN-D4": -4.5, "LC-ωPBE-D3(BJ)": -11.9}}, {"form": "[CuF₂(H₂O)₂]", "spin": "doublet", "shape": "square planar", "donors": {"F": 2, "H₂O": 2}, "free_energy_above_it_with_no_outer_waters_kJ_per_mol": {"ωB97M-V": -1.0, "PBE0-D3(BJ)": -8.3, "r²SCAN-D4": -1.4, "LC-ωPBE-D3(BJ)": -13.9}}], "B3LYP-D4_harmonic_wavenumbers_cm⁻¹": "61i 46i 25i 55 74 77 81 88 106 120 126 131 184 186 223 231 233 363 379 382 386 436 449 452 463 476 511 1568 1569 1572 1574 3757 3759 3760 3761 3835 3836 3837 3838", "B3LYP-D4_atoms_Å": "Cu 0.000 0.000 0.000; F 1.559 0.968 0.394; F -1.558 -0.970 -0.392; O 0.947 -0.708 -1.925; O -0.912 0.689 1.951; O 0.876 -1.775 1.039; O -0.867 1.793 -1.032; H 1.535 -1.472 1.684; H 1.587 -0.050 -2.240; H -1.862 0.861 1.852; H -1.443 1.523 -1.765; H -0.533 1.544 2.209; H -0.170 2.327 -1.448; H 0.294 -0.778 -2.640; H 0.210 -2.243 1.568", "forms_compared_with_outer_waters": {"about": "Each is from its own search, and as DFT left it. Their free energies are by ωB97M-V and the learned potential's vibrations, and are unsure by about 10 kJ/mol. ", "forms": [{"form": "[CuF₂(H₂O)₄]", "spin": "doublet", "shape": "octahedral", "donors": {"F": 2, "H₂O": 4}, "free_energy_kJ_per_mol": 0}, {"form": "[CuF₂(H₂O)₃]", "spin": "doublet", "shape": "square pyramidal", "donors": {"F": 2, "H₂O": 3}, "free_energy_kJ_per_mol": 2}]}, "its_clusters_with_outer_waters": [{"hydrogen_bonds_given_to_the_outer_waters": 8, "hydrogen_bonds_taken_from_them": 8, "ωB97M-V_charge_on_them_e": 0.07, "B3LYP-D4_bonds_to_the_centre_Å": {"F": [1.947, 1.968], "H₂O": [2.011, 2.024, 2.462, 2.512]}, "ωB97M-V_chemical_potential_less_that_with_no_outer_waters_kJ_per_mol": -28.7}], "the_first_cluster's_B3LYP-D4_atoms_Å": "Cu 0.000 0.000 0.000; F 1.827 0.561 0.367; F -1.866 -0.516 -0.350; O 0.487 -0.692 -1.824; O -0.475 0.579 1.881; O 0.530 -2.204 1.083; O -0.489 2.242 -0.892; H 1.261 -1.952 1.687; H 1.431 -0.582 -2.126; H -1.363 0.218 2.134; H -1.341 2.117 -1.363; H -0.552 1.569 1.914; H 0.159 2.558 -1.568; H -0.082 -0.342 -2.566; H -0.204 -2.548 1.635; O -2.275 -3.168 -0.608; H -2.193 -2.187 -0.581; H -1.394 -3.449 -0.941; O 1.406 3.046 -2.699; H 1.522 4.007 -2.720; H 2.206 2.698 -2.236; O -1.018 0.275 -3.821; H -1.779 0.657 -3.318; H -1.398 -0.429 -4.367; O -2.920 -0.603 2.126; H -2.663 -1.529 2.330; H -2.784 -0.556 1.155; O -2.800 1.277 -2.051; H -2.655 0.563 -1.387; H -3.760 1.498 -2.048; O 3.381 1.772 -1.303; H 2.836 1.365 -0.576; H 4.176 2.140 -0.889; O 0.448 -3.493 -1.336; H 0.621 -3.218 -0.406; H 0.440 -2.621 -1.781; O -1.881 -3.198 2.102; H -2.104 -3.352 1.147; H -2.047 -4.036 2.559; O 2.653 -0.952 2.373; H 2.455 -0.322 1.637; H 3.527 -1.317 2.169; O 2.983 -0.466 -2.795; H 3.543 -1.202 -2.504; H 3.325 0.326 -2.317; O -5.472 1.981 -2.114; H -5.814 2.235 -1.242; H -6.052 1.257 -2.400; O -0.668 3.256 1.594; H 0.138 3.737 1.833; H -0.578 3.053 0.627"}], "notes_on_the_results": {"doubts": ["[CuF₂(H₂O)₄]⁺: Other clusters with outer waters were dropped as DFT relaxed them (in 1 attempt, the centre took an electron from an outer water), so any that lasted may be untypical.", "[CuF₂(H₂O)₄]: In a cluster with outer waters: It has an imaginary wavenumber of 119i cm⁻¹, which was counted as real, so it may not be a minimum."]}, "run_times": ["a search by a learned potential (OrbMol-v2, with a cheap continuum), with single points and forces by B3LYP-D4 in C-PCM water in PySCF, 3 runs (15 atoms): 109 to 173 s each on 8 vCPUs (AMD EPYC, Intel Xeon).", "relaxation of the likeliest forms by B3LYP-D4 in C-PCM water, in PySCF, 3 runs (15 atoms): 305 to 617 s each on 8 vCPUs (AMD EPYC, Intel Xeon).", "a search by a learned potential (OrbMol-v2, with a cheap continuum), with single points by B3LYP-D4 in C-PCM water in PySCF, 2 runs (3 to 18 atoms): 18 to 165 s each on 8 vCPUs (AMD EPYC).", "relaxation of the likeliest forms by B3LYP-D4 in C-PCM water, in PySCF, 2 runs (3 to 9 atoms): 17 to 165 s each on 4 vCPUs (AMD EPYC).", "vibrations by B3LYP-D4 in C-PCM water, in PySCF, 4 runs (2 to 12 atoms): 5 to 309 s each on 4 vCPUs (AMD EPYC, Intel Xeon).", "def2-TZVPD single points in PySCF, in four functionals in SMD water, and in ωB97M-V also in C-PCM and a vacuum, 15 runs (2 to 15 atoms): 5 to 514 s each on 4 vCPUs (AMD EPYC, Intel Xeon).", "vibrations by B3LYP-D4 in C-PCM water, in PySCF, 3 runs (12 to 15 atoms): 104 to 231 s each on 16 vCPUs (AMD EPYC, Intel Xeon).", "a search of outer waters by a learned potential (OrbMol-v2, with a cheap continuum), 3 runs (48 to 51 atoms): 835 to 1,489 s each on 32 vCPUs (AMD EPYC).", "relaxation with outer waters by B3LYP-D4 in C-PCM water, in PySCF, 4 runs (48 to 51 atoms): 883 to 1,362 s each on 16 vCPUs (AMD EPYC, Intel Xeon).", "def2-TZVPD single points in PySCF, in three functionals in SMD water, 4 runs (48 to 51 atoms): 939 to 1,808 s each on 16 vCPUs (AMD EPYC, Intel Xeon).", "a search of outer waters by a learned potential (OrbMol-v2, with a cheap continuum), with a closed-shell stand-in for the centre (51 atoms): 780 s on 32 vCPUs (Intel Xeon).", "vibrations with outer waters by B3LYP-D4 in C-PCM water, in PySCF, 6 runs (51 atoms): 1,419 to 2,228 s each on 32 vCPUs (AMD EPYC).", "relaxation by B3LYP-D4 in C-PCM water, in PySCF (2 atoms): 17 s on 4 vCPUs (AMD EPYC)."]}